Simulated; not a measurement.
{"series": "Ions by the loss of H from MH3(SMe2), in the gas", "what_changes": "the central atom, M", "about": "These values are gathered from the members' own records, and the series may have further members that aren't given here. A pair of members is compared in the methods that have both. The methods disagree on it if two put it in opposite orders, each by more than any stated margin, and it's otherwise too close to tell if one is within that margin. Signs are counted likewise. A percentage is null where the mean size is within the margin. Agreement between methods doesn't show that they're right.", "quantities": [{"quantity": "the threshold at 0 K of dissociative attachment, with the electron on what is lost, in eV", "methods_and_checks": ["A threshold is the least energy that an electron has to bring for the parts at rest, with no barrier or resonance calculated, and a negative one means that the step gives out energy. Single points in PySCF, in a triple-zeta basis with diffuse functions (quadruple zeta for CCSD(T)), on ωB97X-D3(BJ) structures, with a shared spin–orbit shift and, unless the value is vertical, zero-point energy. A member may never have been made. Each ion has the lowest form that any start reached. Other isomers weren't searched for, and may lie lower. Thresholds of attachment aren't checked against measurements."], "members": [{"member": "e⁻ + BH3(SMe2) → BH2(SMe2) + H⁻", "ωB97M-V": 3.29, "PBE0-D3(BJ)": 3.26, "r²SCAN-D4": 3.1, "B2GP-PLYP-D3(BJ)": 3.43, "CCSD(T)": 3.31}, {"member": "e⁻ + AlH3(SMe2) → AlH2(SMe2) + H⁻", "ωB97M-V": 2.98, "PBE0-D3(BJ)": 2.86, "r²SCAN-D4": 2.79, "B2GP-PLYP-D3(BJ)": 3.08, "CCSD(T)": 2.94}, {"member": "e⁻ + GaH3(SMe2) → GaH2(SMe2) + H⁻", "ωB97M-V": 2.73, "PBE0-D3(BJ)": 2.77, "r²SCAN-D4": 2.7, "B2GP-PLYP-D3(BJ)": 2.92, "CCSD(T)": 2.78}, {"member": "e⁻ + InH3(SMe2) → InH2(SMe2) + H⁻", "ωB97M-V": 2.39, "PBE0-D3(BJ)": 2.42, "r²SCAN-D4": 2.33, "B2GP-PLYP-D3(BJ)": 2.54, "CCSD(T)": 2.41}], "agreement": {"margin": 0.05, "all methods": {"on_each_member's_sign": {"agree": 4, "disagree": 0}, "on_each_pair's_order": {"agree": 6, "disagree": 0}}, "PBE0-D3(BJ) against ωB97M-V": {"on_each_member's_sign": {"agree": 4, "disagree": 0}, "on_each_pair's_order": {"agree": 6, "disagree": 0}, "mean_difference": -0.02, "mean_absolute_difference_as_percent_of_the_mean_size": 1.9, "mean_absolute_difference_in_changes_between_members_as_percent_of_their_mean_size": 18.3}, "r²SCAN-D4 against ωB97M-V": {"on_each_member's_sign": {"agree": 4, "disagree": 0}, "on_each_pair's_order": {"agree": 6, "disagree": 0}, "mean_difference": -0.117, "mean_absolute_difference_as_percent_of_the_mean_size": 4.1, "mean_absolute_difference_in_changes_between_members_as_percent_of_their_mean_size": 20.7}, "B2GP-PLYP-D3(BJ) against ωB97M-V": {"on_each_member's_sign": {"agree": 4, "disagree": 0}, "on_each_pair's_order": {"agree": 6, "disagree": 0}, "mean_difference": 0.145, "mean_absolute_difference_as_percent_of_the_mean_size": 5.1, "mean_absolute_difference_in_changes_between_members_as_percent_of_their_mean_size": 9.5}, "CCSD(T) against ωB97M-V": {"on_each_member's_sign": {"agree": 4, "disagree": 0}, "on_each_pair's_order": {"agree": 6, "disagree": 0}, "mean_difference": 0.0125, "mean_absolute_difference_as_percent_of_the_mean_size": 1.1, "mean_absolute_difference_in_changes_between_members_as_percent_of_their_mean_size": 9.2}}}, {"quantity": "the threshold at 0 K of dissociative ionisation, in eV", "methods_and_checks": ["A threshold is the least energy that an electron has to bring for the parts at rest, with no barrier or resonance calculated, and a negative one means that the step gives out energy. Single points in PySCF, in a triple-zeta basis with diffuse functions (quadruple zeta for CCSD(T)), on ωB97X-D3(BJ) structures, with a shared spin–orbit shift and, unless the value is vertical, zero-point energy. A member may never have been made. Each ion has the lowest form that any start reached. Other isomers weren't searched for, and may lie lower. The check that follows covers only the members that are marked as within it. On 16 measured thresholds of dissociative ionisation (of halomethanes, three hydrides and three carbonyls), ωB97M-V is off by a mean of 0.25 eV (2.1%), which passes the limit of 3% that was set beforehand, as do its trends."], "members": [{"member": "e⁻ + BH3(SMe2) → BH2(SMe2)⁺ + H + 2 e⁻", "ωB97M-V": 9.84, "PBE0-D3(BJ)": 9.82, "r²SCAN-D4": 9.87, "B2GP-PLYP-D3(BJ)": 9.72, "CCSD(T)": 9.88}, {"member": "e⁻ + AlH3(SMe2) → AlH2(SMe2)⁺ + H + 2 e⁻", "ωB97M-V": 9.12, "PBE0-D3(BJ)": 9.04, "r²SCAN-D4": 9.12, "B2GP-PLYP-D3(BJ)": 9.01, "CCSD(T)": 9.17}, {"member": "e⁻ + GaH3(SMe2) → GaH2(SMe2)⁺ + H + 2 e⁻", "ωB97M-V": 9.0, "PBE0-D3(BJ)": 8.89, "r²SCAN-D4": 9.02, "B2GP-PLYP-D3(BJ)": 8.89, "CCSD(T)": 9.06}, {"member": "e⁻ + InH3(SMe2) → InH2(SMe2)⁺ + H + 2 e⁻", "ωB97M-V": 8.7, "PBE0-D3(BJ)": 8.55, "r²SCAN-D4": 8.66, "B2GP-PLYP-D3(BJ)": 8.55, "CCSD(T)": 8.72}], "agreement": {"margin": 0.05, "all methods": {"on_each_member's_sign": {"agree": 4, "disagree": 0}, "on_each_pair's_order": {"agree": 6, "disagree": 0}}, "PBE0-D3(BJ) against ωB97M-V": {"on_each_member's_sign": {"agree": 4, "disagree": 0}, "on_each_pair's_order": {"agree": 6, "disagree": 0}, "mean_difference": -0.09, "mean_absolute_difference_as_percent_of_the_mean_size": 1.0, "mean_absolute_difference_in_changes_between_members_as_percent_of_their_mean_size": 11.9}, "r²SCAN-D4 against ωB97M-V": {"on_each_member's_sign": {"agree": 4, "disagree": 0}, "on_each_pair's_order": {"agree": 6, "disagree": 0}, "mean_difference": 0.0025, "mean_absolute_difference_as_percent_of_the_mean_size": 0.2, "mean_absolute_difference_in_changes_between_members_as_percent_of_their_mean_size": 6.5}, "B2GP-PLYP-D3(BJ) against ωB97M-V": {"on_each_member's_sign": {"agree": 4, "disagree": 0}, "on_each_pair's_order": {"agree": 6, "disagree": 0}, "mean_difference": -0.122, "mean_absolute_difference_as_percent_of_the_mean_size": 1.3, "mean_absolute_difference_in_changes_between_members_as_percent_of_their_mean_size": 3.7}, "CCSD(T) against ωB97M-V": {"on_each_member's_sign": {"agree": 4, "disagree": 0}, "on_each_pair's_order": {"agree": 6, "disagree": 0}, "mean_difference": 0.0425, "mean_absolute_difference_as_percent_of_the_mean_size": 0.5, "mean_absolute_difference_in_changes_between_members_as_percent_of_their_mean_size": 3.7}}}, {"quantity": "the threshold at 0 K of dissociative attachment, with the electron on what remains, in eV", "methods_and_checks": ["A threshold is the least energy that an electron has to bring for the parts at rest, with no barrier or resonance calculated, and a negative one means that the step gives out energy. Single points in PySCF, in a triple-zeta basis with diffuse functions (quadruple zeta for CCSD(T)), on ωB97X-D3(BJ) structures, with a shared spin–orbit shift and, unless the value is vertical, zero-point energy. A member may never have been made. Each ion has the lowest form that any start reached. Other isomers weren't searched for, and may lie lower. Thresholds of attachment aren't checked against measurements."], "members": [{"member": "e⁻ + BH3(SMe2) → BH2(SMe2)⁻ (rearranged) + H", "note": "BH2(SMe2)⁻ has 1 stretched or broken C–S bond (2.97 Å) and 1 new B–C contact at a bonding distance (1.63 Å). So this value isn't comparable with an intact ion's. That form came from a start with a ligand already split, which anions with most other ligands didn't have.", "ωB97M-V": 0.48, "PBE0-D3(BJ)": 0.51, "r²SCAN-D4": 0.52, "B2GP-PLYP-D3(BJ)": 0.47, "CCSD(T)": 0.45}, {"member": "e⁻ + AlH3(SMe2) → AlH2(SMe2)⁻ (rearranged) + H", "note": "AlH2(SMe2)⁻ has 1 stretched or broken C–S bond (3.51 Å) and 1 new Al–C contact at a bonding distance (2.01 Å). So this value isn't comparable with an intact ion's. That form came from a start with a ligand already split, which anions with most other ligands didn't have.", "ωB97M-V": -0.18, "PBE0-D3(BJ)": -0.16, "r²SCAN-D4": -0.2, "B2GP-PLYP-D3(BJ)": -0.21, "CCSD(T)": -0.23}, {"member": "e⁻ + GaH3(SMe2) → GaH2(SMe2)⁻ (rearranged) + H", "note": "GaH2(SMe2)⁻ has 1 stretched or broken C–S bond (3.51 Å) and 1 new Ga–C contact at a bonding distance (2.02 Å). So this value isn't comparable with an intact ion's. That form came from a start with a ligand already split, which anions with most other ligands didn't have.", "ωB97M-V": 0.16, "PBE0-D3(BJ)": 0.17, "r²SCAN-D4": 0.16, "B2GP-PLYP-D3(BJ)": 0.09, "CCSD(T)": 0.09}, {"member": "e⁻ + InH3(SMe2) → InH2(SMe2)⁻ (rearranged) + H", "note": "InH2(SMe2)⁻ has 1 stretched or broken C–S bond (3.74 Å) and 1 new In–C contact at a bonding distance (2.20 Å). So this value isn't comparable with an intact ion's. That form came from a start with a ligand already split, which anions with most other ligands didn't have.", "ωB97M-V": 0.18, "PBE0-D3(BJ)": 0.19, "r²SCAN-D4": 0.17, "B2GP-PLYP-D3(BJ)": 0.1, "CCSD(T)": 0.1}], "agreement": {"margin": 0.05, "all methods": {"on_each_member's_sign": {"agree": 4, "disagree": 0}, "on_each_pair's_order": {"agree": 5, "disagree": 0, "too_close_to_tell": 1}}, "PBE0-D3(BJ) against ωB97M-V": {"on_each_member's_sign": {"agree": 4, "disagree": 0}, "on_each_pair's_order": {"agree": 5, "disagree": 0, "too_close_to_tell": 1}, "mean_difference": 0.0175, "mean_absolute_difference_as_percent_of_the_mean_size": 7.0, "mean_absolute_difference_in_changes_between_members_as_percent_of_their_mean_size": 3.5}, "r²SCAN-D4 against ωB97M-V": {"on_each_member's_sign": {"agree": 4, "disagree": 0}, "on_each_pair's_order": {"agree": 5, "disagree": 0, "too_close_to_tell": 1}, "mean_difference": 0.0025, "mean_absolute_difference_as_percent_of_the_mean_size": 7.0, "mean_absolute_difference_in_changes_between_members_as_percent_of_their_mean_size": 9.5}, "B2GP-PLYP-D3(BJ) against ωB97M-V": {"on_each_member's_sign": {"agree": 4, "disagree": 0}, "on_each_pair's_order": {"agree": 5, "disagree": 0, "too_close_to_tell": 1}, "mean_difference": -0.0475, "mean_absolute_difference_as_percent_of_the_mean_size": 19.0, "mean_absolute_difference_in_changes_between_members_as_percent_of_their_mean_size": 12.5}, "CCSD(T) against ωB97M-V": {"on_each_member's_sign": {"agree": 4, "disagree": 0}, "on_each_pair's_order": {"agree": 5, "disagree": 0, "too_close_to_tell": 1}, "mean_difference": -0.0575, "mean_absolute_difference_as_percent_of_the_mean_size": 23.0, "mean_absolute_difference_in_changes_between_members_as_percent_of_their_mean_size": 8.5}}}]}